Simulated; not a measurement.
{"formula": "TbRuAsO", "space_group": "P4/nmm", "property": "Seebeck coefficient against doping and temperature", "of": {"carriers": "electrons"}, "method": {"name": "Boltzmann equation at a constant relaxation time, on r²SCAN's bands with spin–orbit coupling", "program": "VASP 6.6.1 and BoltzTraP2 26.3.1", "known_error": "In our tests on six undoped semimetals at 300 K, it had the wrong sign in four, and missed the measured coefficients by 9 to 177 μV/K. In later tests with our DFT code on ScAs and WSi₂, whose bands overlap by over 1 eV, it had the right signs, and missed their small coefficients by up to 7 μV/K. Our only test on a doped crystal whose bands overlap by over 0.1 eV in r²SCAN was Cu₃SbSe₄, which is really a semiconductor, and there it missed measured coefficients by up to 340 μV/K."}, "notes": ["The bands are VASP's, with its own PAW files, since our DFT code can't give spin–orbit coupling with the PAW files that we made to hold 4f in the core. So their gap without the coupling can differ from the ground state's.", "Each mass is that of one parabolic band with as many electrons and the same conductivity or Seebeck coefficient. Those are of the electrons alone, and count the undoped crystal's own among them.", "While one sign of carrier conducts, the coefficient depends on how the relaxation time changes with energy, and not on its length. The second set of values has scattering in proportion to the density of states, which in doped crystals missed measurements by more, nearly always falling short, and sometimes had the wrong sign. Among undoped semimetals it had the measured sign in CoSi, NbP, NbAs, TaAs and ScAs, but on r²SCAN's bands not in Fe₂VAl.", "Doping only moves the Fermi level in the static crystal's bands, which is crude at 10²¹ per cm³. Phonon drag and polarons are left out, and whether the crystal can be so doped or so heated isn't calculated.", "The remaining notes are on the crystal's structure and ground state.", "Tb is calculated as trivalent, with its 4f electrons held in the core, so their moment and levels are left out. Its PAW file is pslibrary's, regenerated with an added f projector that was set by agreement with VASP."], "caution": "Some of these results are doubtful; see the notes after them.", "structure": {"origin_choice": 2, "cell": {"a": 4.026, "c": 8.097}, "sites": [["Tb", "2c", 0.25, 0.25, 0.3695], ["Ru", "2a", 0.75, 0.25, 0], ["As", "2c", 0.25, 0.25, 0.8359], ["O", "2b", 0.75, 0.25, 0.5]], "relaxed_in": "r²SCAN", "starting_structure": "a measured one from the Crystallography Open Database"}, "values": {"net_doping_per_cm3": [1e+18, 1e+19, 1e+20, 1e+21], "seebeck_coefficient_microvolt_per_K": {"300 K": [6, 6, 6, 6], "600 K": [9, 9, 9, 9], "900 K": [10, 10, 10, 10]}, "seebeck_coefficient_with_scattering_by_density_of_states_microvolt_per_K": {"300 K": [4, 4, 4, 2], "600 K": [-1, -1, -1, -5], "900 K": [-11, -11, -11, -14]}, "seebeck_coefficient_by_axis_microvolt_per_K": {"a": {"300 K": [6, 6, 6, 6], "600 K": [9, 9, 9, 10], "900 K": [10, 10, 10, 11]}, "c": {"300 K": [-15, -15, -15, -16], "600 K": [-30, -30, -30, -32], "900 K": [-38, -38, -39, -44]}}, "conductivity_over_relaxation_time_1e18_per_ohm_m_s": {"300 K": [150, 150, 150, 140], "600 K": [150, 150, 150, 140], "900 K": [150, 150, 150, 140]}, "conductivity_over_relaxation_time_by_axis_1e18_per_ohm_m_s": {"a": {"300 K": [230, 230, 230, 210], "600 K": [230, 230, 230, 220], "900 K": [220, 220, 220, 220]}, "c": {"300 K": [2.8, 2.8, 2.9, 3.3], "600 K": [2.9, 2.9, 2.9, 3.4], "900 K": [3.1, 3.1, 3.1, 3.5]}}, "undoped_seebeck_coefficient_microvolt_per_K": {"300 K": 6, "600 K": 9, "900 K": 10}, "undoped_seebeck_coefficient_with_scattering_by_density_of_states_microvolt_per_K": {"300 K": 4, "600 K": -1, "900 K": -11}, "undoped_seebeck_coefficient_by_axis_microvolt_per_K": {"a": {"300 K": 6, "600 K": 9, "900 K": 10}, "c": {"300 K": -15, "600 K": -30, "900 K": -38}}, "undoped_conductivity_over_relaxation_time_1e18_per_ohm_m_s": {"300 K": 150, "600 K": 150, "900 K": 150}, "undoped_conductivity_over_relaxation_time_by_axis_1e18_per_ohm_m_s": {"a": {"300 K": 230, "600 K": 230, "900 K": 220}, "c": {"300 K": 2.8, "600 K": 2.9, "900 K": 3.1}}, "undoped_carriers_of_each_sign_per_cm3": {"300 K": 2.2e+21, "600 K": 2.3e+21, "900 K": 2.3e+21}, "fermi_level_above_the_conduction_band_bottom_eV": {"300 K": [0.44, 0.44, 0.45, 0.51], "600 K": [0.44, 0.44, 0.45, 0.52], "900 K": [0.45, 0.45, 0.46, 0.52]}, "conductivity_mass_in_electron_masses": {"300 K": [0.74, 0.74, 0.74, 0.78], "600 K": [0.75, 0.75, 0.75, 0.79], "900 K": [0.76, 0.76, 0.77, 0.81]}, "seebeck_mass_in_electron_masses": {"300 K": [0.62, 0.62, 0.61, 0.59], "600 K": [0.64, 0.64, 0.64, 0.61], "900 K": [0.67, 0.67, 0.67, 0.64]}, "overlap_of_these_bands_eV": 0.87}, "ground_state": {"method": "r²SCAN", "program": "our DFT code", "energy_above_hull_meV_per_atom": 0, "magnetic_order_without_4f_moments": "none"}, "notes_on_the_results": {"notes": ["The undoped crystal's own electrons and holes change the coefficient by 10 μV/K or more up to 10²¹ per cm³ at 300 K, up to 10²¹ at 600 K and up to 10²¹ at 900 K, and the second set's often at heavier doping and lower temperature too. Those values, of which some even have their sign reversed, hang on the overlap, and on giving electrons and holes the same relaxation time. r²SCAN can close a real gap. In our DFT code and without spin–orbit coupling, HSE06 gives these bands no gap.", "The bands have an overlap of 0.87 eV, against an overlap of 0.77 eV without spin–orbit coupling. A narrow gap or an overlap can change much with the method, and these results with it. The 4f electrons of Tb are held in the core. That leaves out their moments, which would scatter the carriers, and their levels, which may lie in the gap and trap them.", "Within 0.3 eV of their bottom, the conduction bands have minima at a point near k = (0.43, 0.43, 0.48) (4 valleys) and at M (one valley, 0.03 eV higher). Here k is in the reciprocal axes of the conventional cell. Valleys with a barrier of under 15 meV between them count as one.", "BoltzTraP2 interpolated the bands from 634 k-points that symmetry leaves distinct, and misses further points in and around the overlap by about 2 meV.", "If the real crystal has a gap, even HSE06 may leave it too narrow or closed, since the structure was relaxed without one, which can move the bonds that set it.", "The undoped values hang on the overlap, and the coefficient above all on the assumption that electrons and holes have the same relaxation time. At 600 and 900 K the two sets disagree even in its sign, so the bands alone don't settle it.", "The values without an axis are for grains of all orientations side by side. It can conduct under 5% as well along c as it does at best, so the coefficient there is of little use, and a few carriers of the other sign can set it.", "No doping that was calculated gives the coefficient the carriers' own sign, so they have no power factor."]}, "run_times": {"this_property": ["VASP, r²SCAN single point, 2 runs (8 atoms): 44 s (75 k-points, light settings) and 2.2 min (384 k-points) on 4 vCPUs.", "VASP, r²SCAN single point with band energies (8 atoms, 384 k-points, bands at 108 k-points): 2.3 min on 16 vCPUs (AMD EPYC).", "VASP, r²SCAN+SOC single point with band energies, 4 runs (8 atoms, 384 k-points): from 10 min (bands at 40 k-points) to 29 min (bands at 247 k-points) on 16 vCPUs, summing to 82 min.", "BoltzTraP2, band interpolation and Boltzmann transport (8 atoms, 7 bands, 634 irreducible k-points): 19 s on 4 vCPUs (Intel Xeon).", "BoltzTraP2, band interpolation and search for valleys (8 atoms, 7 bands, 634 irreducible k-points): 18 s on 4 vCPUs (Intel Xeon).", "Together these used 23 vCPU-hours."]}}